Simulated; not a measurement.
{"formula": "Cu2MnAlSe4", "space_group": "I-42m", "property": "electric field gradients and quadrupole couplings", "method": {"name": "r²SCAN", "program": "dft", "known_error": "In our tests on 74 crystals, none a known magnet or with a U, 83 quadrupole couplings lay typically 10% from the measured ones, but small ones can be far off, and in four salts with nearly degenerate d orbitals Fe's Mössbauer splittings were mostly 1.6 to 3 times too large."}, "notes": ["The gradients are for atoms at rest. Vzz is the tensor's principal value of largest size. A coupling is the size of eQVzz/h, for the isotope's tabulated quadrupole moment Q (Stone, IAEA, INDC(NDS)-0833, 2021).", "The gradients are those of the magnetic state, whose order, uneven filling of the orbitals or slight distortion can give a site a gradient or an asymmetry that the structure's symmetry forbids. Where it makes a site's atoms differ, the largest is given. An NQR line leaves out the hyperfine field of that order, which would split it.", "The remaining notes are on the crystal's structure and ground state.", "Without a U, r²SCAN can turn an insulating sulfide or selenide with moments into a metal, as r²SCAN did GaV₄S₈ in our tests, though most such metals had no gap in HSE06 either.", "r²SCAN can give a metal moments that are too large, or that the real one lacks, and can choose the wrong order."], "caution": "Some of these results are doubtful; see the notes after them.", "values": {"sites": {"Cu": {"Vzz_1e21_V_per_m2": 0.3, "asymmetry": 0.0, "Vzz_axis": "along c", "isotope": "63Cu", "quadrupole_coupling_size_MHz": 1.57, "highest_NQR_line_MHz": 0.786}, "Mn": {"Vzz_1e21_V_per_m2": 1.24, "asymmetry": 0.0, "isotope": "55Mn", "quadrupole_coupling_size_MHz": 9.86, "highest_NQR_line_MHz": 2.96}, "Al": {"Vzz_1e21_V_per_m2": -0.14, "asymmetry": 0.0, "isotope": "27Al", "quadrupole_coupling_size_MHz": 0.511, "highest_NQR_line_MHz": 0.153}, "Se": {"Vzz_1e21_V_per_m2": 6.66, "asymmetry": 0.4}}}, "structure": {"cell": {"a": 5.619, "c": 11.164}, "sites": [["Cu", "4d", 0, 0.5, 0.25], ["Mn", "2a", 0, 0, 0], ["Al", "2b", 0, 0, 0.5], ["Se", "8i", 0.2426, 0.2426, 0.3716]], "relaxed_in": "r²SCAN", "starting_structure": "a calculated one from the Alexandria database"}, "ground_state": {"method": "r²SCAN", "program": "dft", "energy_above_hull_meV_per_atom": 8, "magnetic_order": "ferromagnetic"}, "notes_on_the_results": {"notes": ["By Löwdin's projections, Cu's d orbitals hold 9.73 electrons, and dxy + dx²−y² − (dxz + dyz)/2 − dz² is +0.01, with z along the axis of Vzz. These counts move charge from anions to cations, so they compare only between sites with like neighbours, and to about 0.03 electron. A positive imbalance makes Vzz more positive, but uneven p orbitals, which aren't counted, often outweigh it.", "At Mn, Al and Se, a coarser mesh of k-points may change the gradient by up to a quarter, or by 0.04 × 10²¹ V/m² where it is small.", "The remaining notes are on the crystal's structure and ground state.", "The Mn ions lie on a symmetry axis and, by a rough count from the net moment, may have their d level partly filled. Uniform strains that split it led to no clearly lower state, but no run started from a Jahn–Teller distortion that alternates from ion to ion. So r²SCAN could have missed a gap that needs such a distortion, or an order of the orbitals or charges."]}, "run_times": {"this_property": ["r²SCAN single point with electric field gradients, 2 runs (8 atoms, spin-polarised): 53 s (1,024 k-points) and 99 s (2,304 k-points) on 16 vCPUs (AMD EPYC).", "r²SCAN single point (8 atoms, 600 k-points, spin-polarised): 77 s on 4 vCPUs (AMD EPYC).", "Together these used 46 vCPU-minutes."]}}